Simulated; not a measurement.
{"formula": "CrO3", "space_group": "P2_1/c", "property": "phonon spectrum", "method": {"name": "harmonic phonons by finite displacements in r²SCAN+rVV10", "program": "The DFT code for the forces and phonopy 4.13 for the dynamical matrices, with our own scripts for the force constants, their interpolation and the sums", "known_error": "In our tests of r²SCAN on insulators without moments, the highest optical frequency at Γ, without any longitudinal shift, was typically 1.3% from the measured one (91 crystals) and the entropy at 298 K 1.2% (62), with nine in ten within about 6 and 4%, but one soft polar mode was 30% too low. Those tests had phonopy's usual interpolation, and not this one, which hasn't been tested against measurement. It's least sure for the softest sound waves, which it can make too stiff or too soft, and so for the displacements, above all in layers, chains or molecules."}, "notes": ["The force constants are from frozen waves at 8 distinct wavevectors, on a superlattice that is at least 9 Å across. 2 further waves were calculated apart, and the interpolation doesn't use them.", "The LO–TO splitting is from Born charges and ε∞ found by perturbation theory with r²SCAN.", "The optical frequencies at Γ are without the shift of the longitudinal modes.", "The sums over the modes are given whether or not the crystal survives to each temperature, and leave out anharmonicity and thermal expansion.", "An instability between the calculated wavevectors could be missed, as could a weak one to a uniform strain.", "The Debye temperature is that of a Debye spectrum with the same mean frequency, and can lie far from the usual one, which rests on the sound waves.", "Wavevectors q are in the reciprocal axes of the conventional cell.", "The remaining notes are on the crystal's structure and ground state.", "The gap in r²SCAN+rVV10 is typically 20 to 30% too narrow, by our tests."], "caution": "Some of these results are doubtful; see the notes after them.", "structure": {"cell": {"a": 6.289, "b": 4.623, "c": 8.257, "beta": 107.9}, "sites": [["Cr", "4e", 0.1735, 0.0146, 0.2927], ["O", "4e", -0.0034, 0.2426, 0.6502], ["O", "4e", 0.3138, 0.1805, 0.4549], ["O", "4e", 0.3307, 0.6365, 0.7046]], "relaxed_in": "r²SCAN+rVV10", "starting_structure": "a calculated one from the Alexandria database"}, "values": {"has_imaginary_modes": false, "highest_frequency_cm-1": 1112, "optical_frequencies_at_gamma_cm-1": [41, 53, 72, 79, 99, 107, 113, 117, 118, 154, 169, 200, 201, 213, 220, 238, 240, 250, 257, 316, 327, 340, 341, 343, 349, 404, 405, 406, 409, 571, 579, 631, 633, 647, 653, 857, 862, 1048, 1052, 1072, 1077, 1079, 1079, 1090, 1099], "highest_longitudinal_frequency_at_gamma_cm-1": 1112, "frequencies_at_zone_boundary_cm-1": {"q = (0, 0, 1/2)": [25, 25, 43, 43, 56, 56, 89, 89, 100, 100, 120, 120, 164, 164, 201, 201, 217, 217, 239, 239, 253, 253, 322, 322, 341, 341, 346, 346, 405, 405, 407, 407, 575, 575, 632, 632, 654, 654, 862, 862, 1050, 1050, 1078, 1078, 1081, 1081, 1106, 1106], "q = (1/2, 1/2, 0)": [33, 33, 59, 59, 75, 75, 87, 87, 101, 101, 115, 115, 180, 180, 192, 192, 224, 224, 229, 229, 270, 270, 273, 273, 355, 355, 358, 358, 404, 404, 414, 414, 609, 609, 610, 610, 818, 818, 826, 826, 1058, 1058, 1066, 1066, 1086, 1086, 1091, 1091], "q = (1/2, 0, 0)": [37, 37, 42, 49, 61, 64, 74, 77, 98, 107, 131, 134, 157, 175, 196, 196, 206, 212, 237, 239, 252, 258, 317, 323, 342, 345, 345, 346, 400, 401, 408, 414, 572, 579, 632, 632, 646, 652, 857, 905, 1050, 1073, 1076, 1077, 1080, 1085, 1091, 1099], "q = (1/2, 0, 1/2)": [37, 37, 45, 45, 58, 58, 88, 88, 101, 101, 127, 127, 164, 164, 197, 197, 210, 210, 238, 238, 254, 254, 321, 321, 342, 342, 347, 347, 403, 403, 409, 409, 574, 574, 632, 632, 651, 651, 881, 881, 1057, 1057, 1075, 1075, 1088, 1088, 1097, 1097], "q = (1/2, 1/2, 1/2)": [42, 42, 48, 48, 66, 66, 91, 91, 106, 106, 118, 118, 179, 179, 190, 190, 225, 225, 229, 229, 271, 271, 271, 271, 355, 355, 359, 359, 407, 407, 411, 411, 609, 609, 610, 610, 813, 813, 832, 832, 1060, 1060, 1063, 1063, 1086, 1086, 1091, 1091], "q = (0, 1/2, 0)": [46, 46, 62, 62, 74, 74, 84, 84, 100, 100, 129, 129, 180, 180, 187, 187, 222, 222, 229, 229, 266, 266, 271, 271, 356, 356, 360, 360, 408, 408, 411, 411, 608, 608, 611, 611, 808, 808, 845, 845, 1062, 1062, 1063, 1063, 1085, 1085, 1093, 1093], "q = (0, 1/2, 1/2)": [51, 51, 61, 61, 71, 71, 78, 78, 103, 103, 131, 131, 182, 182, 187, 187, 225, 225, 227, 227, 267, 267, 271, 271, 356, 356, 359, 359, 409, 409, 411, 411, 609, 609, 610, 610, 813, 813, 837, 837, 1060, 1060, 1064, 1064, 1085, 1085, 1093, 1093]}, "dispersion_cm-1": {"(ζ, 0, 0)": {"ζ = 0": [0, 0, 0, 41, 53, 72, 79, 99, 107, 113, 117, 118, 154, 169, 200, 201, 213, 220, 238, 240, 250, 257, 316, 327, 340, 341, 343, 349, 404, 405, 406, 409, 571, 579, 631, 633, 647, 653, 857, 905, 1048, 1072, 1077, 1079, 1079, 1087, 1090, 1099], "ζ = 1/4*": [20, 26, 39, 48, 57, 60, 78, 88, 101, 108, 124, 128, 164, 165, 198, 199, 209, 216, 239, 239, 250, 258, 317, 325, 341, 342, 344, 348, 401, 402, 407, 412, 572, 579, 631, 633, 647, 653, 857, 905, 1049, 1072, 1077, 1078, 1080, 1086, 1091, 1099], "ζ = 1/2": [37, 37, 42, 49, 61, 64, 74, 77, 98, 107, 131, 134, 157, 175, 196, 196, 206, 212, 237, 239, 252, 258, 317, 323, 342, 345, 345, 346, 400, 401, 408, 414, 572, 579, 632, 632, 646, 652, 857, 905, 1050, 1073, 1076, 1077, 1080, 1085, 1091, 1099]}, "(0, ζ, 0)": {"ζ = 0": [0, 0, 0, 41, 53, 72, 79, 99, 107, 113, 117, 118, 154, 169, 200, 201, 213, 220, 238, 240, 250, 257, 316, 327, 340, 343, 349, 352, 404, 405, 406, 409, 572, 579, 633, 647, 653, 835, 857, 862, 1048, 1052, 1072, 1077, 1079, 1079, 1099, 1105], "ζ = 1/4*": [23, 32, 34, 64, 68, 79, 81, 96, 104, 113, 114, 124, 153, 172, 195, 201, 214, 223, 234, 235, 256, 259, 293, 301, 349, 353, 354, 359, 406, 406, 408, 410, 577, 587, 637, 641, 713, 839, 851, 853, 1051, 1054, 1071, 1074, 1077, 1083, 1095, 1101], "ζ = 1/2": [46, 46, 62, 62, 74, 74, 84, 84, 100, 100, 129, 129, 180, 180, 187, 187, 222, 222, 229, 229, 266, 266, 271, 271, 356, 356, 360, 360, 408, 408, 411, 411, 608, 608, 611, 611, 808, 808, 845, 845, 1062, 1062, 1063, 1063, 1085, 1085, 1093, 1093]}, "(0, 0, ζ)": {"ζ = 0": [0, 0, 0, 41, 53, 72, 79, 99, 107, 113, 117, 118, 154, 169, 200, 202, 213, 222, 238, 240, 250, 257, 316, 327, 341, 341, 343, 349, 404, 405, 406, 409, 571, 579, 631, 633, 653, 655, 857, 868, 1048, 1053, 1072, 1077, 1079, 1090, 1099, 1111], "ζ = 1/4*": [15, 17, 30, 41, 49, 73, 79, 96, 103, 106, 119, 120, 158, 168, 200, 202, 214, 220, 238, 239, 251, 256, 318, 325, 341, 341, 343, 348, 404, 405, 406, 409, 572, 578, 632, 632, 653, 655, 858, 866, 1048, 1051, 1074, 1077, 1079, 1087, 1102, 1110], "ζ = 1/2": [25, 25, 43, 43, 56, 56, 89, 89, 100, 100, 120, 120, 164, 164, 201, 201, 217, 217, 239, 239, 253, 253, 322, 322, 341, 341, 346, 346, 405, 405, 407, 407, 575, 575, 632, 632, 654, 654, 862, 862, 1050, 1050, 1078, 1078, 1081, 1081, 1106, 1106]}}, "density_of_states": {"bin_width_cm-1": 100, "percent_of_modes": [17, 15, 15, 10, 8, 4, 6, 2, 5, 0, 16, 1]}, "mean_frequency_cm-1": 437, "mean_frequency_by_element_cm-1": {"Cr": 414, "O": 444}, "debye_temperature_of_the_mean_frequency_K": 838, "widest_gap_cm-1": 157, "branch_groups": [{"branches": 12, "range_cm-1": [0, 134], "kinetic_energy_percent": {"O": 66, "Cr": 34}}, {"branches": 8, "range_cm-1": [150, 240], "kinetic_energy_percent": {"O": 83, "Cr": 17}}, {"branches": 4, "range_cm-1": [250, 327], "kinetic_energy_percent": {"O": 80, "Cr": 20}}, {"branches": 4, "range_cm-1": [340, 361], "kinetic_energy_percent": {"O": 72, "Cr": 28}}, {"branches": 4, "range_cm-1": [400, 414], "kinetic_energy_percent": {"O": 88, "Cr": 12}}, {"branches": 8, "range_cm-1": [571, 905], "kinetic_energy_percent": {"O": 74, "Cr": 26}}, {"branches": 8, "range_cm-1": [1048, 1112], "kinetic_energy_percent": {"O": 75, "Cr": 25}}], "zero_point_energy_meV_per_atom": 81.2, "vibrational_free_energy_meV_per_atom": {"50 K": 81, "100 K": 78, "200 K": 65, "298 K": 46, "600 K": -46, "1000 K": -221}, "vibrational_entropy_J_per_K_mol_atoms": {"50 K": 3.2, "100 K": 7.8, "200 K": 15.7, "298 K": 22.0, "600 K": 35.9, "1000 K": 47.6}, "isochoric_heat_capacity_J_per_K_mol_atoms": {"50 K": 4.6, "100 K": 8.9, "200 K": 14.2, "298 K": 17.3, "600 K": 21.9, "1000 K": 23.7}, "isochoric_specific_heat_at_298_K_J_per_g_K": 0.693, "mean_on_site_force_constant_N_per_m": {"Cr": 943, "O": 302}, "rms_displacement_along_one_axis_at_298_K_Å": {"Cr": 0.157, "O": 0.189}, "rms_displacement_along_one_axis_at_0_K_Å": {"Cr": 0.051, "O": 0.075}, "rms_displacement_by_axis_at_298_K_Å": {"Cr": {"a": 0.15, "b": 0.173, "c": 0.146}, "O": {"a": 0.181, "b": 0.209, "c": 0.174}}}, "measured": ["Measured on CrO3 (Ama2): heat capacity 69.3 J/(mol K), or 17.3 J/(K·mol of atoms) (298 K).", "Measured on CrO3 (Ama2): heat capacity 69.34 J/(mol K), or 17.34 J/(K·mol of atoms) (298 K).", "Measured on CrO3 (Ama2): heat capacity 69.3 J/(mol K) (298 K).", "Measured on CrO3 (Ama2): standard entropy 72 J/(mol K) (298 K)."], "ground_state": {"method": "r²SCAN+rVV10", "program": "dft", "energy_above_hull_meV_per_atom": 78, "magnetic_order": "none"}, "notes_on_the_results": {"notes": ["For the interpolation, each force constant, apart from the dipoles' part, which is summed by Ewald's method, is shared among its pair's periodic images, with weights that fall as the seventh power of their distance, and the shares are then adjusted to meet Born and Huang's conditions of rotational invariance and zero stress. That leaves the modes at the superlattice's own wavevectors as they were calculated.", "Calculated apart, the lowest mode is 30 cm⁻¹ at q = (0, 1/4, 1/4), where the interpolation gives 28, and 17 cm⁻¹ at q = (1/5, 0, −1/5), where the interpolation gives 17.", "The zone's boundary is listed only where a wave doubles the cell. The softest mode there has 52% of its kinetic energy on Cr and 48% on O.", "The displacements are rough, since they rest on long waves that slide layers, chains or molecules past one another.", "The dispersion's lines are in the reciprocal axes of the conventional cell, and run from Γ up to the wave that doubles the primitive cell. A point with * is interpolated, which is least sure for the lowest branches, and can make a real mode imaginary, or an imaginary one real. At ζ = 0 the longitudinal modes have their shift for that direction. On a superlattice under 10 Å across, a low mode with * can be off by half or more, as one was in our test of HfVGe.", "The remaining notes are on the crystal's structure and ground state.", "Another structure of this formula, one from the Materials Project in space group Ama2, lies 36 meV per atom below the crystal."]}, "run_times": {"this_property": ["r²SCAN+rVV10 single point (16 atoms, 96 k-points): 13 s on 4 vCPUs (Intel Xeon).", "r²SCAN+rVV10 single point, 146 runs: from 7 s (16 atoms, 120 k-points) to 1.8 min (80 atoms, 24 k-points) on 16 vCPUs, summing to 77 min.", "r²SCAN DFPT permittivity and Born charges with their ground state (16 atoms, 72 k-points, further k-points of its own for the field's response): 24 s on 16 vCPUs (Intel Xeon).", "phonopy, phonon spectrum and thermal properties from given force constants (16 atoms): 4 s on 4 vCPUs (AMD EPYC).", "phonopy, phonon spectrum and thermal properties from given force constants (16 atoms): 36 s on 1 vCPU (Intel Xeon).", "phonopy, phonon density of states from given force constants (16 atoms): 10 s on 1 vCPU (Intel Xeon).", "phonopy, phonon dispersion from given force constants (16 atoms): 1 s on 1 vCPU (Intel Xeon).", "Together these used 21 vCPU-hours."]}}